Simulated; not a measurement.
{"formula": "In3AlO6", "space_group": "R-3", "property": "effective masses", "method": {"name": "r²SCAN without spin–orbit coupling or phonons, as the bare bands' conductivity masses, averaged over each edge's carriers at 300 K", "program": "The DFT code and BoltzTraP2 26.3.1"}, "notes": ["A carrier's mass is the harmonic mean over directions.", "The distance to the next band is the least at one k-point, among the states within 0.1 eV of the edge.", "Coordinates of k are in the reciprocal axes of the conventional cell.", "The remaining notes are on the crystal's structure and ground state.", "The gap of an oxide of Zn, Cd, In or tetravalent Sn in r²SCAN is often half the real one."], "caution": "Some of these results are doubtful; see the notes after them.", "structure": {"cell": {"a": 8.849, "c": 10.463}, "sites": [["In", "18f", 0.0422, 0.2669, 0.2066], ["Al", "3a", 0, 0, 0], ["Al", "3b", 0, 0, 0.5], ["O", "18f", 0.0247, 0.1979, 0.4031], ["O", "18f", 0.0266, 0.1829, 0.8878]], "relaxed_in": "r²SCAN", "starting_structure": "a calculated one from the Alexandria database"}, "values": {"electron_mass_mₑ": 0.25, "electron_masses_by_direction_mₑ": {"in the ab plane": 0.25, "along c": 0.26}, "electron_density_of_states_mass_mₑ": 0.25, "effective_density_of_conduction_states_at_300_K_per_cm3": 3.1e+18, "conduction_bottom_at": "Γ", "distance_to_the_next_conduction_band_eV": 3.63, "hole_mass_mₑ": 3.8, "hole_masses_by_direction_mₑ": {"in the ab plane": 4.2, "along c": 3.2}, "hole_density_of_states_mass_mₑ": 11, "effective_density_of_valence_states_at_300_K_per_cm3": 9.7e+20, "valence_top_at": "zone-boundary point k = (0.5, 0.5, 0)", "distance_to_the_next_valence_band_eV": 0.05}, "ground_state": {"method": "r²SCAN", "program": "dft", "energy_above_hull_meV_per_atom": 25, "magnetic_order": "none"}, "notes_on_the_results": {"on_the_method": {"known_error": "We have no test on bands as narrow as its holes', whose masses depend strongly on the functional, and whose real carriers often hop as small polarons, while in our tests the electrons' masses of 12 semiconductors were 8% off HSE06's."}}, "run_times": {"this_property": ["r²SCAN single point with band energies, 6 runs (20 atoms, 54 k-points): from 6 s (bands at 46 k-points) to 48 s (bands at 320 k-points) on 16 vCPUs, summing to 2.3 min.", "r²SCAN single point with band energies (20 atoms, 54 k-points, bands at 1 k-point): 13 s on 4 vCPUs (Intel Xeon).", "BoltzTraP2, band interpolation and Boltzmann transport (20 atoms, 6 bands, 649 irreducible k-points): 24 s on 4 vCPUs (AMD EPYC).", "Together these used 40 vCPU-minutes."]}}